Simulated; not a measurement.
{"formula": "Mn", "space_group": "I-43m", "property": "vacancy", "of": {"defect": "Mn vacancy", "charge": 0}, "method": {"name": "r²SCAN supercell, relaxed in a fixed cell", "program": "dft", "known_error": "In 25 pure metals the vacancy's energy was 0.3 eV from the measured one on average and up to 1.1 eV off; no alloy or metallic compound was checked, and of magnetic compounds only two oxides, whose O vacancies were 0.3 and 0.9 eV too high."}, "notes": ["An element's sites are numbered in the order in which the structure lists them.", "The remaining notes are on the crystal's structure and ground state.", "A real form can lie above another if it is made at high pressure or temperature. DFT can also misrank two forms, as r²SCAN puts rutile above anatase, and hcp Co above bcc.", "r²SCAN can give a metal moments that are too large, or that the real one lacks, and can choose the wrong order.", "r²SCAN's large moments on Mn made several metals' volumes over 5% too large in our tests."], "caution": "The crystal's structure or ground state is in some doubt; see the notes after the results.", "values": {"formation_energy_with_its_atom_put_in_its_element_eV": null, "element_as": null, "change_of_net_moment_muB": null}, "structure": {"cell": {"a": 9.396}, "sites": [["Mn", "2a", 0, 0, 0], ["Mn", "8c", 0.1697, 0.1697, 0.1697], ["Mn", "24g", 0.0966, 0.0966, 0.7103], ["Mn", "24g", 0.1417, 0.1417, 0.4574]], "relaxed_in": "r²SCAN", "starting_structure": "a measured one from the Crystallography Open Database"}, "ground_state": {"method": "r²SCAN", "program": "dft", "energy_above_hull_meV_per_atom": 119, "magnetic_order": "ferrimagnetic"}, "notes_on_the_results": {"notes": ["Its energy isn't settled. The crystal itself has a lower form, into which the defect lets it relax. With the atom put back, the supercell of 58 atoms relaxes to 5 meV per atom under the crystal, or 0.28 eV in all. There Mn has moved furthest, by 0.19 Å, and to within 0.1 Å the space group is Cm. In a metal, so small a gain may come from the sampling of k-points. In a supercell of 58 atoms that repeats every 9.4 Å, the calculation gave 0.60 eV for the vacancy on Mn3, against antiferromagnetic δ-Mn (space group Im-3m, lower in r²SCAN than its usual form). The vacancy is set against the supercell relaxed without it, which lies 0.28 eV under the undistorted crystal. The cell's net moment changed by −2.60 μB. A lone vacancy's energy in this crystal may be very different, so nothing here counts as a value. A learned potential (PET-OMat) finds the crystal itself ready to distort, as DFT does, so DFT started from the undistorted crystal. Other minima weren't looked for, and one may be lower.", "The remaining notes are on the crystal's structure and ground state.", "Its volume ends 17% larger than in the measured structure from which it began, which is beyond the usual error.", "Another structure of this formula, in space group Im-3m, lies 119 meV per atom below the crystal."]}, "run_times": {"this_property": ["The learned potential PET-OMat, relaxations of a supercell with a vacancy (57 atoms, 4 defect positions): 2.3 min on 16 vCPUs (Intel Xeon).", "r²SCAN relaxation in a fixed cell, 4 runs (57 atoms, 3×3×3 k-mesh, spin-polarised): from 8.1 min (3 steps) to 1.7 h (16 steps) on 16 vCPUs, summing to 3.1 h.", "r²SCAN relaxation in a fixed cell (58 atoms, 3×3×3 k-mesh, spin-polarised, 9 steps): 2.5 h on 32 vCPUs (Intel Xeon).", "r²SCAN single point (29 atoms, 8×8×8 k-mesh, spin-polarised): 1.7 min on 16 vCPUs (AMD EPYC).", "r²SCAN single point (29 atoms, 54 k-points, spin-polarised): 3.4 min on 4 vCPUs (Intel Xeon).", "r²SCAN single point, 3 runs (256 k-points, spin-polarised): from 79 min (57 atoms) to 90 min (58 atoms) on 32 vCPUs, summing to 4.1 h.", "r²SCAN relaxation in a fixed cell, with its SCF unconverged (58 atoms, 3×3×3 k-mesh, spin-polarised, 2 steps): 42 min on 16 vCPUs (AMD EPYC).", "Together these used 274 vCPU-hours.", "Its runs, timed or not, include those on the perfect crystal, but not any shared ones behind its element's energy."]}}